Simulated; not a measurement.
{"formula": "GdNi2P2", "space_group": "I4/mmm", "property": "phonon-limited electrical resistivity", "method": {"name": "Harmonic phonons and their coupling to each spin's electrons by linear response in PBEsol, without spin–orbit coupling, and then the Boltzmann equation with the spins held in the ground state's order, whose result our own script scales to the converged plasma energies", "program": "dft", "known_error": "It leaves out magnons and disorder of the spins, and in our tests it gave 0.24 to 0.79 times the measured resistivities of seven magnets that are ordered at 300 K, and Fe's current a polarisation of 21%, against 77% measured in a film (arXiv:2412.20531), but no crystal in those tests has f electrons among its bands."}, "notes": ["The mesh of phonons stands for a supercell 12 Å wide.", "The resistivity that is given without an axis is the inverse of the conductivity's mean over directions, any mean free path is a mean too, and each plasma energy a root mean square.", "Magnons and disorder of the spins are left out. They add to the resistivity and mix the two spins' currents, the more so the nearer the ordering temperature is, which isn't calculated here. PBEsol treats the f electrons of Gd as ordinary band electrons, which is wrong where they are nearly localised.", "A magnet's phonons are interpolated plainly, with no correction from the mesh for the Fermi surface, which can put λ a fifth or more off.", "These numbers are for spins that are held in order, which can itself make directions differ. If the real crystal orders only below 300 K, or not at all, then at 300 K its current isn't polarised, and any disordered moments may scatter more than the phonons do.", "It's in PBEsol since we don't run r²SCAN's linear response on magnets.", "The remaining notes are on the crystal's structure and ground state.", "r²SCAN can choose the wrong magnetic order in a metal."], "caution": "Some of these results are doubtful; see the notes after them.", "structure": {"cell": {"a": 3.885, "c": 9.359}, "sites": [["Gd", "2a", 0, 0, 0], ["Ni", "4d", 0, 0.5, 0.25], ["P", "4e", 0, 0, 0.3748]], "relaxed_in": "r²SCAN", "starting_structure": "a calculated one from the Materials Project"}, "values": {"resistivity_300K_microohm_cm": 19, "principal_resistivity_300K_microohm_cm": [16, 21, 23], "current_weighted_mean_free_path_300K_nm": 9.8, "size_of_the_currents_spin_polarisation_percent": 0, "carriers_by_spin": {"each": {"plasma_energy_eV": 2.6, "states_at_fermi_level_per_eV_per_atom": 0.17, "electron_phonon_coupling_lambda": 0.23, "transport_electron_phonon_coupling": 0.26}}}, "ground_state": {"method": "r²SCAN", "program": "dft", "energy_above_hull_meV_per_atom": 0, "magnetic_order": "antiferromagnetic"}, "notes_on_the_results": {"notes": ["The values aren't for the structure given, but for the one to which it relaxes again in PBEsol, where its volume is 2.3% smaller. The moments within its atoms' spheres are 2% below the ground state's.", "The two spins conduct alike along every direction, so the current isn't polarised.", "Any mean free path isn't scaled to the converged plasma energies, and its convergence wasn't checked. With an eighth of the points on the mesh for the Fermi surface, the resistivity differs by up to 2%. For any spin that carries much of the current, the full mesh's density of states is within 3% of the converged one. The phonons' own mesh wasn't refined. At q = (0, 0, 1), q = (0, 0.25, −0.25), q = (0.5, 0, 0.5), q = (0.5, 0.25, 0.25) and q = (0.5, 0.5, 0) in the reciprocal axes of the cell that is given, where a distortion would double the magnetic cell, the phonons are merely interpolated, so an instability there could be missed."]}, "run_times": {"this_property": ["PBEsol single point (10 atoms, 72 k-points, spin-polarised): 9 s on 4 vCPUs (Intel Xeon).", "PBEsol single point (10 atoms, 735 k-points, spin-polarised): 19 s on 16 vCPUs (AMD EPYC).", "PBEsol relaxation (10 atoms, 288 k-points, spin-polarised, 6 steps): 17 s on 16 vCPUs (AMD EPYC).", "PBEsol DFPT electron–phonon coupling with its ground state and Boltzmann resistivity (10 atoms, 324 k-points, 12-point q-mesh, 6,144-point fine k- and q-mesh, spin-polarised): 3.5 h on 60 vCPUs (Intel Xeon).", "Together these used 207 vCPU-hours."]}}